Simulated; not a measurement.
{"formula": "Ag2HgSnSe4", "space_group": "Pmn2_1", "property": "point defect", "of": {"defect": "Hg on Ag's site"}, "method": {"name": "r²SCAN+rVV10 supercell at one k-point, searched from several starting structures in PBEsol, corrected for its size, and set against HSE06's band edges, with the energies of the states that are stable or nearly so from a larger supercell of 96 atoms", "program": "VASP 6.6.1, with our DFT code for the band edges and the permittivity, and pydefect 0.10.1 for the correction", "known_error": "This sort of defect wasn't checked systematically, but donors' levels deeper than 0.1 eV were 0.4 eV from measured ones on average, and anion vacancies' 0.6 eV; formation energies were 0.5 eV off for Schottky and Frenkel pairs, nearly all in halides, and a like calculation of neutral oxygen vacancies was 0.8 eV off; those tests had no larger supercell and no host whose gap r²SCAN closes."}, "notes": ["Charges from +1 to −1 were calculated, in a supercell of 48 atoms whose images lie 10.3 Å apart. There, at one mean-value k-point, away from Γ, VASP relaxed 15 defect structures with PBEsol, and then, with r²SCAN+rVV10, the best at each charge that the defect held. A relaxation stops, often at its first step in the second functional, once it is predicted to gain under 4 meV more in the first or 8 meV in the second, and that gain is counted. One that runs out of steps may have up to 50 meV left. The size correction (after Kumagai and Oba) uses a static permittivity taken as 12.4 to 16.6 by axis. In our DFT code's perturbation theory with r²SCAN a polar vibration is too near zero in frequency to fix the permittivity, and that vibration is taken as real and very soft. That functional gives this crystal next to no gap, so the permittivity is a rough one, from a coarse k-mesh that avoids the points of high symmetry.", "The remaining notes are on the crystal's structure and ground state.", "r²SCAN+rVV10 puts Cu's and Ag's filled d levels too high, so such a compound's gap is typically 0.6 to 1.1 eV too narrow, and can close."], "caution": "Some of these results are doubtful; see the notes after them.", "values": {"host_band_gap_eV": 0.43, "stable_charges": [1, 0], "transition_levels": [{"charges": "+1/0", "above_valence_band_eV": 0.43, "below_conduction_band_eV": 0.01, "kind": "shallow donor"}], "formation_energy_with_fermi_level_at_valence_band_top_eV": {"+1": -0.24, "0": 0.18}, "formation_energy_with_fermi_level_in_mid_gap_eV": -0.03, "growth_for_these_energies": {"favours_the_defect": "most", "chemical_potentials_from_elements_at_0_K_eV": {"Hg": -0.32, "Ag": -0.1}, "in_equilibrium_with": ["the phases into which the crystal would decompose, in its place", "solid HgSe from the Materials Project", "solid SnSe₂ from the Materials Project", "solid Ag₈SnSe₆ from the Materials Project", "solid AgSnSe₂ from the Materials Project"]}, "opposite_growth": {"chemical_potentials_from_elements_at_0_K_eV": {"Hg": -0.46, "Ag": -0.17}, "in_equilibrium_with": ["the phases into which the crystal would decompose, in its place", "solid HgSe from the Materials Project", "solid SnSe₂ from the Materials Project", "solid Ag₈SnSe₆ from the Materials Project", "solid AgSe₂ (structure by analogy)"], "adds_to_formation_energy_eV": 0.07}}, "structure": {"cell": {"a": 8.386, "b": 7.45, "c": 7.073}, "sites": [["Ag", "4b", 0.2438, 0.1794, 0], ["Hg", "2a", 0, 0.3518, 0.4695], ["Sn", "2a", 0, 0.6678, 0.9791], ["Se", "2a", 0, 0.3489, 0.8529], ["Se", "2a", 0, 0.6828, 0.3408], ["Se", "4b", 0.2554, 0.1562, 0.3665]], "relaxed_in": "r²SCAN+rVV10", "starting_structure": "a measured one from the Crystallography Open Database"}, "ground_state": {"method": "r²SCAN+rVV10", "program": "our DFT code", "energy_above_hull_meV_per_atom": 14, "magnetic_order": "none"}, "notes_on_the_results": {"notes": ["Aligned by the mean electrostatic potential, HSE06's valence-band top lies 0.30 eV below r²SCAN+rVV10's, and its conduction-band bottom 0.09 eV above r²SCAN+rVV10's, whose gap is 0.04 eV with the supercell's settings. Since its bands meet or nearly do, r²SCAN+rVV10's edges needn't be the same states as HSE06's, so whatever rests on them is rough. Spin–orbit coupling is left out, and may narrow that gap by up to a few tenths of an eV. Unless it is said below, a deep level stays put while those edges move, so its depth changes by that edge's shift.", "With r²SCAN+rVV10, VASP also relaxed the states that are stable or nearly so in a larger supercell, of 96 atoms whose images lie 13.3 Å apart, and corrected them likewise. That changed their energies by +0.01 eV at +1. The results include those changes, while the structures and any other state's energy are the first cell's. Counting from the valence-band top, the first cell alone gave (+1/0) shallow, under 0.01 eV from the conduction-band bottom by a hydrogen-like model.", "The level (+1/0) is shallow: no deeper state of its electron was found by a search that began in PBEsol, and a hydrogen-like model with a calculated band mass of 0.097 free-electron masses binds it by under 0.01 eV.", "At a charge of +1, it has 4 Se at 2.67 to 2.75 Å, where Ag had 4 Se at 2.60 to 2.67 Å.", "These energies put the crystal 14 meV per atom above its competing phases of other formulas, which is within the functional's error, so it is taken as level with them, which narrows the chemical potentials' range or fixes them.", "At a charge of −1 the extra electrons spread widely from each of the search's usual starting structures that settled in PBEsol, whose conduction band lies too low. So four distorted starting structures were relaxed again at a k-point where that band lies 0.27 eV higher. The lowest structure that kept those electrons localised was relaxed in r²SCAN+rVV10 at the usual k-point, and kept them there too.", "With the Fermi level at the valence-band top, the formation energy is 1.89 eV at a charge of −1. By these runs that charge is never stable, and in a larger cell the defect may not keep it.", "With the Fermi level less than 0.24 eV above the valence-band top its energy is below zero, so it would form until it had pushed the Fermi level back.", "With so narrow a gap in r²SCAN the bands are far from parabolic, so the band mass is rough, and so is a shallow level's depth. Only the nearest neighbours are listed, so longer bonds may be left out."]}, "run_times": {"this_property": ["Our DFT code, r²SCAN single point, 2 runs (16 atoms): 23 s (24 k-points) and 72 s (200 k-points) on 4 vCPUs (Intel Xeon).", "Our DFT code, r²SCAN single point with band energies (16 atoms, 120 k-points, bands at 127 k-points): 4 s on one H100 GPU.", "Our DFT code, r²SCAN single point with band energies, 2 runs (16 atoms, 120 k-points): 14 s (bands at 20 k-points) and 31 s (bands at 18 k-points) on 16 vCPUs.", "Our DFT code, r²SCAN single point with band energies (16 atoms, 54 k-points, bands at 4 k-points): 40 s on 4 vCPUs (Intel Xeon).", "Our DFT code, HSE06 single point with band energies, 2 runs (16 atoms, 36 k-points): 3.4 min (bands at 4 k-points) and 12 min (bands at 3 k-points) on 16 vCPUs (AMD EPYC).", "Our DFT code, HSE06 single point (16 atoms, 36 k-points): 9.7 min on 16 vCPUs (Intel Xeon).", "Our DFT code, r²SCAN DFPT permittivity and Born charges with their ground state (16 atoms, 3×3×3 k-mesh): 6.3 min on 16 vCPUs (AMD EPYC).", "Our DFT code, r²SCAN DFPT Γ-point phonons with their ground state (16 atoms, 3×3×3 k-mesh): 76 min on 16 vCPUs (AMD EPYC).", "pydefect, finite-size charge corrections, 18 runs: 2 to 3 s each on 4 vCPUs, summing to 38 s.", "Its runs, timed or not, include those on the perfect crystal, and any on an element, but not those behind its hull of competing phases."]}}